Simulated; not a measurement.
{"formula": "PtZnGa2", "space_group": "Cmcm", "property": "relaxed structure and formation energy", "method": {"name": "r²SCAN", "program": "our DFT code", "known_error": "On alloys and other crystals with few anions or none in our tests, it missed measured formation enthalpies by 0.05 eV per atom and volumes by 1.5% on average. Its competing phases and elements may have used any of our builds. Put on one zero, their energies agreed within 0.13 meV per atom in nine of ten, but about one magnetic run in fifty ended in another state."}, "notes": ["A learned potential took the relaxation's first steps, and DFT finished it. No distortion of lower symmetry was looked for, except any that an order of spins or orbitals brings, so the crystal may be unstable against one.", "The values with spin–orbit coupling rest on a further run, with no atom moved. All the others leave it out. In our tests on six compounds, our DFT code and VASP differed by 0.01 eV per atom on average in the coupling's effect on the formation energy.", "The hull is built from a list of measured and predicted phases of these elements, in the same method. Most of those were relaxed by a learned potential and then loosely by DFT, which in a few left the potential's cell as it was.", "In our tests the cohesive energies of 22 transition metals missed by 0.4 eV per atom on average, and a compound carries its elements' errors in proportion.", "The states at the Fermi level are averaged over about 0.1 eV.", "The formation energy is relative to fcc Pt, hcp Zn and α-Ga.", "Our list of phases has no other structure of this formula, so none was compared."], "structure": {"cell": {"a": 3.548, "b": 9.024, "c": 8.071}, "sites": [["Pt", "4c", 0, 0.2273, 0.25], ["Zn", "4c", 0, 0.9439, 0.25], ["Ga", "8f", 0, 0.3624, 0.5402]], "relaxed_in": "r²SCAN", "before_relaxation": {"source": "a calculated one from the Alexandria database", "space_group": "Cmcm", "cell": {"a": 3.483, "b": 9.275, "c": 8.198}, "sites": [["Pt", "4c", 0, 0.2313, 0.25], ["Zn", "4c", 0, 0.9497, 0.25], ["Ga", "8f", 0, 0.365, 0.539]]}}, "values": {"formation_energy_eV_per_atom": -0.444, "energy_above_hull_meV_per_atom": 34, "cohesive_energy_eV_per_atom": 3.65, "band_gap_eV": 0.0, "states_at_fermi_level_per_eV_per_atom": 0.27, "unenhanced_sommerfeld_coefficient_mJ_per_K2_per_mol_of_atoms": 0.64, "density_g_per_cm3": 10.28, "volume_Å3_per_atom": 16.15, "magnetic_order": "none", "formation_energy_with_spin_orbit_eV_per_atom": -0.434, "band_gap_with_spin_orbit_eV": 0.0, "states_at_fermi_level_with_spin_orbit_per_eV_per_atom": 0.27, "dimensions_of_bonding": 3, "is_polar": false, "nearest_neighbours_Å": {"Pt–Zn": 2.56, "Ga–Ga": 2.57}, "neighbours": {"Pt": "3 Zn (1 at 2.56 and 2 at 2.64 Å) and 6 Ga (4 at 2.58 and 2 at 2.64 Å)", "Zn": "3 Pt (1 at 2.56 and 2 at 2.64 Å) and 8 Ga (4 at 3.01 and 4 at 3.03 Å)", "Ga": "3 Ga (1 at 2.57 and 2 at 2.77 Å), 3 Pt (2 at 2.58 and 1 at 2.64 Å) and 4 Zn (2 at 3.01 and 2 at 3.03 Å)"}, "shortest_distances_of_other_pairs_Å": {"Pt–Pt": 3.55, "Zn–Zn": 3.55}, "lowest_mixture_of_other_formulas": [{"formula": "PtGa2", "space_group": "Fm-3m", "share_of_atoms": 0.523, "formation_energy_eV_per_atom": -0.63, "structure_is_from": "the Materials Project"}, {"formula": "Pt2Zn11", "space_group": "I-43m", "share_of_atoms": 0.295, "formation_energy_eV_per_atom": -0.306, "structure_is_by_analogy": true}, {"formula": "PtGa5", "space_group": "P2_1/m", "share_of_atoms": 0.182, "formation_energy_eV_per_atom": -0.323, "structure_is_from": "the Materials Project"}], "energy_above_that_mixture_meV_per_atom": 34}, "notes_on_the_results": {"notes": ["The relaxed crystal is itself among the listed phases, one from Alexandria.", "No lower state came from starting with parallel spins."]}, "run_times": {"relaxation_and_ground_state": ["The learned potential PET-MAD, first guess at the structure, which DFT may not use (8 atoms): 18 s on 4 vCPUs (AMD EPYC).", "Our DFT code, r²SCAN single point, 5 runs (8 atoms): from 12 s (80 k-points, spin-polarised) to 28 s (648 k-points) on 4 vCPUs (Intel Xeon), summing to 91 s.", "Our DFT code, r²SCAN relaxation, 2 runs (8 atoms, 8 steps): 14 s (288 k-points) and 16 s (324 k-points) on 16 vCPUs.", "Our DFT code, r²SCAN single point with band energies (8 atoms, 384 k-points, bands at 292 k-points): 7 s on 16 vCPUs (AMD EPYC).", "Our DFT code, r²SCAN single point with density of states (8 atoms, 192 k-points, 1,536-point k-mesh for the density of states): 10 s on 16 vCPUs (Intel Xeon).", "Our DFT code, r²SCAN+SOC single point with density of states (8 atoms, 192 k-points, 1,536-point k-mesh for the density of states): 28 s on 16 vCPUs (AMD EPYC).", "Together these used 27 vCPU-minutes."]}}